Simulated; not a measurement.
{"property": "migration barrier of a dopant or an impurity", "host": "InP", "host_structure": "zinc-blende", "guest": "Fe", "defect": "interstitial Fe", "charge": 1, "unpaired_electrons": 3, "choice_of_charge": "A rough first look in r²SCAN tried the charges +3, +2, +1 and 0. This one was taken as the lowest of those over part of the gap. It needn't be the stable one at a given Fermi level.", "definition": "The highest point of the lowest path that was found on which the guest can travel without end in at least one direction, counted from the defect's lowest form (a form is a relaxed local minimum), at a fixed charge and spin. As for diffusion in equilibrium, the path needn't pass through that form, though a guest that starts there has to get out of it first. The guest may take a host atom's site while that atom stays beside it (within 3.3 Å for the lowest form, unless the path has a lower one, and about 4.7 Å on the way, or 0.3 Å more in the larger cell). It leaves out the energy to form the defect, and any trapping at others.", "method": "Plane-wave PAW DFT in our DFT code, on the host's r²SCAN lattice, with the supercell fixed and all atoms free. Forms were relaxed from many starts and joined by climbing-image elastic bands, in r²SCAN at 420 eV, in 64 sites with 2×2×2 k-points. The search then went on from its low forms and hops in 216 sites with one mean-value k-point. In all it took 68 relaxations and 38 bands in r²SCAN. r²SCAN's barrier is from single points on the deciding structures, at 520 eV with 2×2×2 k-points. HSE06's adds to each of those the change from r²SCAN to HSE06 in the 64-site cell, where both relaxed the forms and the bands. HSE06 had no search of its own. The number of unpaired electrons was held, and a path on which it changes could be lower. A charged cell has a uniform background, and no correction, which would nearly cancel in a barrier. There is no zero-point, thermal, spin–orbit or added dispersion term.", "known_errors": "Against measured barriers of interstitials, r²SCAN missed 13 in covalent semiconductors, mostly silicon, by 0.11 eV on average (at worst 0.75 too low); 5 of H, Li and He in TiO₂, SnO₂ and In₂O₃ by 0.42 eV on average (at worst 1.15 too low); and 10 loosely measured ones, most in nitrides, by 0.43 eV on average (at worst 1.15 too low). HSE06 did about as well. None was of a halogen or in HfO₂, ZrO₂ or Al₂O₃, and a measured barrier can include trapping or be along a harder direction. The search can miss a lower form or path. A second one, with other random starts and twice the effort, moved 3 of 97 barriers by over 0.1 eV. VASP, on the same structures, came within 0.02 eV of 18 r²SCAN barriers of closed-shell defects in hosts with a gap, on average, and 0.11 at worst.", "doubts": ["Some of these results are doubtful; see the notes after them."], "migration_barrier_eV": {"r2SCAN": 0.6, "HSE06": null}, "r2SCAN_barrier_is_for_travel": "in all three dimensions", "why_null": {"HSE06": "The runs for its lowest form or its highest saddle gave no result."}, "directions": {"about": "These are r²SCAN's as relaxed, and those by extent count from form A. Directions and planes are in the conventional cell, and stand for their equivalents, which together may span more dimensions than one path does. All but the lowest had a lighter search, and so are upper bounds.", "r2SCAN_barriers_by_extent_of_travel_eV": {"in all three dimensions": 0.59}}, "path": {"about": "Structures and energies here are r²SCAN's as relaxed, before the final single points, and energies count from form A. A letter stands for all of a form's copies by symmetry, and a hop may be taken either way. Up to five of the lowest forms are listed, with those on the path. Other atoms than those named may lie well off their sites.", "forms": {"A": {"r2SCAN_energy_eV": 0.0, "is": "Fe between the sites. Nearest to the guest are 2 P at 2.32 to 2.33 Å, 1 In at 2.61 Å and 2 P at 2.82 to 2.84 Å."}, "B": {"r2SCAN_energy_eV": 0.01, "is": "Fe between the sites. Nearest to the guest are 4 P at 2.38 to 2.59 Å and 1 In at 2.95 Å."}, "C": {"r2SCAN_energy_eV": 0.08, "is": "Fe between the sites. Nearest to the guest are 3 P at 2.37 to 2.40 Å and 3 In at 2.71 to 2.73 Å."}, "D": {"r2SCAN_energy_eV": 0.55, "is": "Fe between the sites. Nearest to the guest are 1 P at 2.39 Å, 2 In at 2.63 to 2.65 Å, 2 In at 2.89 Å and 3 P at 2.91 to 2.98 Å."}}, "hops": [{"hop": 1, "between": ["A", "C"], "largest_moves": "Fe by 3.1 Å", "r2SCAN_energies_along_it_eV": [0.0, 0.02, 0.01, 0.08, 0.21, 0.58, 0.55, 0.59, 0.21, 0.09], "is_the_highest": true, "its_moments_or_occupations_change_on_the_way": true}], "a_sequence_of_hops_that_repeats": [1, 1], "at_the_highest_saddle": "Nearest to the guest are 1 P at 2.29 Å, 3 In at 2.62 to 2.81 Å and 2 P at 2.64 Å."}, "r2SCAN_as_relaxed_by_sites_in_the_supercell_eV": {"64": 0.59, "216": 0.59, "64, for the larger cell's form and saddle": 0.59}, "structures": {"about": "The cells are the host's r²SCAN ones. The atoms are those within 4.5 Å of the guest, in Å from it, as r²SCAN relaxed them. The saddle needn't lie beside the lowest form.", "space_group": "F-43m (216)", "conventional_cell_ang": [[5.907, 0.0, 0.0], [0.0, 5.907, 0.0], [0.0, 0.0, 5.907]], "supercell_ang": [[0.0, -17.722, 0.0], [-17.722, 0.0, 0.0], [0.0, 0.0, -17.722]], "lowest_form": ["Fe 0.00 0.00 0.00", "P -1.51 -0.89 1.52", "P 1.53 -0.89 -1.51", "In 0.01 -2.61 0.01", "P -1.42 1.97 -1.43", "P 1.44 1.97 1.44", "In -3.04 0.55 0.01", "In 0.02 0.55 -3.04", "In 0.01 0.55 3.06", "In 3.06 0.55 0.00", "In 0.01 3.55 0.01", "P -1.49 -3.95 -1.50", "P 1.52 -3.95 1.51"], "highest_saddle": ["Fe 0.00 0.00 0.00", "P 0.36 2.24 0.36", "In -1.28 0.90 2.10", "In 2.10 0.90 -1.28", "P 0.37 -0.65 -2.53", "P -2.53 -0.65 0.37", "In -1.15 -2.29 -1.15", "In 1.81 -2.13 1.81", "P 3.33 -0.65 0.35", "P 0.35 -0.65 3.33", "P 0.36 -3.67 0.36", "In -1.11 3.76 -1.11", "In -1.12 0.81 -4.05", "In -4.05 0.81 -1.12", "P -2.59 2.30 -2.59"]}, "notes_on_the_results": {"doubts": ["The search reached its limit of time before it had tried every likely hop, so a lower path is likelier than usual."]}, "warnings_in_any_run_including_those_set_aside": {"cutoff_below_recommended": "The cutoff of 420 eV is below the recommended 500 eV.", "changed_orbitals": "An atom's p, d or f electrons moved to other orbitals or atoms between two SCF runs.", "neb_electronic_states": "The barrier may be based on energies from two different electronic states.", "neb_end_point": "The last end point is at least 0.067 eV higher than another geometry on the same side of the energy maximum, so the barrier from this end point is underestimated."}, "run_times": ["a first look at one charge, with several r²SCAN relaxations side by side, in our DFT code (65 atoms): 2,414 s on 16 vCPUs (AMD EPYC).", "a stretch of the search, which is many r²SCAN relaxations and elastic bands, in our DFT code, 10 runs (65 atoms): 4,246 to 8,546 s each on 16 vCPUs (AMD EPYC).", "r²SCAN single point, in our DFT code, 4 runs (65 atoms): 79 to 131 s each on 16 vCPUs (AMD EPYC).", "a stretch of the search, which is many r²SCAN relaxations and elastic bands, in our DFT code, 2 runs (217 atoms): 4,417 to 7,314 s each on 32 vCPUs (AMD EPYC).", "r²SCAN single point, at the higher cutoff and on the finer mesh, in our DFT code, 4 runs (217 atoms): 736 to 1,384 s each on 32 vCPUs (AMD EPYC).", "relaxations in r²SCAN and then in HSE06, in our DFT code, 3 runs (65 atoms): 514 to 779 s each on 16 vCPUs (AMD EPYC).", "relaxations in r²SCAN and then in HSE06, in our DFT code, 3 runs (65 atoms): 601 to 1,043 s each on 32 vCPUs (AMD EPYC).", "elastic bands in r²SCAN and then in HSE06, with their ends' relaxations, in our DFT code, 2 runs (65 atoms): 2,697 to 3,143 s each on 32 vCPUs (AMD EPYC, Intel Xeon)."]}